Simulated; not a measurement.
{"formula": "MgSe2O5", "space_group": "Pbcn", "property": "point defect", "of": {"defect": "Pm on Mg's site"}, "method": {"name": "HSE06 supercell at one k-point, with the atoms held where r²SCAN left them after a search in PBEsol, and corrected for its size, with the 4f electrons of Pm held in the core, as many as Pm³⁺ has", "program": "VASP 6.6.1, with our DFT code for the band gap and the permittivities, and pydefect 0.10.1 for the correction", "known_error": "This sort of defect wasn't checked systematically, but donors' levels deeper than 0.1 eV were 0.3 eV from measured ones on average, and anion vacancies' 0.5 eV; any level at which the 4f shell of Pm gains or loses an electron is missing, and so is any charge that needs one."}, "notes": ["Charges from +1 to −1 were calculated, in a supercell of 128 atoms whose images lie 12.4 Å apart. There, at one mean-value k-point, away from Γ, VASP relaxed twelve defect structures with PBEsol, and then, with r²SCAN, the best at each charge that the defect held. A relaxation stops, often at its first step in the second functional, once it is predicted to gain under 4 meV more in the first or 8 meV in the second, and that gain is counted. One that runs out of steps may have up to 50 meV left. The size correction (after Kumagai and Oba) uses a static permittivity of 6.8 to 11.4 by axis.", "The 4f electrons of Pm are held in the core, so any band edge, level or trapping that they would bring is left out.", "This Pm has its usual valence at a charge of +1, so at −1 the last electrons may be trapped on the host's atoms beside it. Only the nearest neighbours are listed, so longer bonds may be left out.", "The remaining notes are on the crystal's structure and ground state.", "The gap in r²SCAN is typically 20 to 30% too narrow, by our tests."], "caution": "Some of these results are doubtful; see the notes after them.", "values": {"host_band_gap_eV": 4.4, "stable_charges": [1, -1], "transition_levels": [{"charges": "+1/-1", "above_valence_band_eV": 3.09, "below_conduction_band_eV": 1.31}]}, "structure": {"cell": {"a": 6.825, "b": 10.39, "c": 6.044}, "sites": [["Mg", "4c", 0, 0.0601, 0.25], ["Se", "8d", 0.1329, 0.3456, 0.0304], ["O", "4c", 0, 0.4315, 0.25], ["O", "8d", 0.1576, 0.0679, 0.5477], ["O", "8d", 0.1912, 0.2086, 0.1572]], "relaxed_in": "r²SCAN", "starting_structure": "a calculated one from the Materials Project"}, "ground_state": {"method": "r²SCAN", "program": "our DFT code", "energy_above_hull_meV_per_atom": 0, "magnetic_order": "none"}, "notes_on_the_results": {"notes": ["VASP then ran HSE06 on three of the defect's structures and on the perfect cell, with the atoms held. Those are the states that were stable in r²SCAN or might become so, and the hybrid hasn't tested any other charge. The valence-band top is the perfect cell's highest level, moved by r²SCAN's step from its k-point to the true top, and the gap of 4.4 eV is HSE06's by our DFT code.", "As the Fermi level rises through the gap, the defect's charge goes from +1 to −1. (+1/−1) lies 3.09 eV above the valence-band top and 1.31 eV below the conduction-band bottom. It takes more than one electron at once (negative U), and there the charge 0 lies 0.12 eV higher.", "Counting from the valence-band top, the study from r²SCAN's energies, in the same gap, has (+1/−1) at 2.96 eV.", "At a charge of +1, it has 6 O at 2.28 to 2.35 Å, where Mg had 6 O at 2.10 Å. At a charge of −1, it has 6 O at 2.24 to 2.47 Å, where Mg had 6 O at 2.10 Å, and lies 0.4 Å off the site, and one O atom has moved 1.0 Å away from the defect's site.", "HSE06 often makes so wide a gap too narrow, by a few tenths of an eV or, in the widest, by over 2 eV, so levels may lie further from one edge or both than is given, and one just inside the true gap may be missed."]}, "run_times": {"this_property": ["Our DFT code, r²SCAN single point (32 atoms, 24 k-points): 16 s on 4 vCPUs (AMD EPYC).", "Our DFT code, HSE06 single point with band energies (32 atoms, 18 k-points, bands at 1 k-point): 92 s on 16 vCPUs (AMD EPYC).", "Our DFT code, r²SCAN single point with band energies (32 atoms, 75 k-points, bands at 4 k-points): 11 s on 16 vCPUs (AMD EPYC).", "Our DFT code, r²SCAN DFPT Γ-point phonons, permittivity and Born charges with their ground state (32 atoms, 24 k-points, further k-points of its own for the field's response): 2.1 min on 16 vCPUs (AMD EPYC).", "pydefect, finite-size charge corrections, 13 runs: 2 to 3 s each on 4 vCPUs (AMD EPYC), summing to 35 s.", "Its runs, timed or not, include those on the perfect crystal, and the semilocal search for the defect's structures."]}}